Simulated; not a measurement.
{"formula": "BeAl6O10", "space_group": "P2_1/c", "property": "a calculation that gave no result", "of": "relaxed structure and ground state", "method": {"name": "r²SCAN", "program": "ABINIT 10.8.3", "in_general": "The crystal is relaxed with density functional theory in ABINIT, a plane-wave PAW code, using r²SCAN, a meta-GGA functional, with spin. DFT starts from a learned potential's guess (PET-MAD or PET-OMat) where that lies near the starting structure, and from the starting structure too where the guess goes far. A few collinear magnetic orders are tried wherever a moment survives, and the relaxation keeps the starting symmetry unless such an order lowers it. All this is at 0 K, for perfectly ordered crystals, without zero-point energy, spin–orbit coupling, a Hubbard U or long-range dispersion forces. ABINIT's PAW files are the JTH set, which was made with PBE."}, "notes": ["Its times may leave out other runs that it had begun."], "structure": {"relaxed_in": null, "starting_structure": "a measured one from the Crystallography Open Database", "before_relaxation": {"space_group": "P2_1/c", "cell": {"a": 8.924, "b": 13.812, "c": 9.548, "beta": 90.03}, "sites": [["Be", "4e", 0.1557, 0.1441, 0.1254], ["Be", "4e", 0.3444, 0.645, 0.3722], ["Al", "4e", 0.0586, 0.1494, 0.4588], ["Al", "4e", 0.1229, 0.6407, 0.5451], ["Al", "4e", 0.1289, 0.5412, 0.2797], ["Al", "4e", 0.1301, 0.7484, 0.2944], ["Al", "4e", 0.1405, 0.542, 0.8074], ["Al", "4e", 0.1456, 0.1559, 0.7904], ["Al", "4e", 0.3535, 0.6554, 0.0389], ["Al", "4e", 0.3653, 0.0397, 0.0301], ["Al", "4e", 0.3657, 0.0426, 0.5586], ["Al", "4e", 0.3702, 0.2484, 0.0456], ["Al", "4e", 0.3768, 0.1405, 0.2951], ["Al", "4e", 0.4433, 0.6489, 0.7055], ["O", "4e", 0.0005, 0.059, 0.852], ["O", "4e", 0.0046, 0.7432, 0.6312], ["O", "4e", 0.008, 0.0497, 0.3624], ["O", "4e", 0.0087, 0.6556, 0.8692], ["O", "4e", 0.02, 0.6464, 0.3767], ["O", "4e", 0.2416, 0.6487, 0.7108], ["O", "4e", 0.245, 0.0557, 0.7097], ["O", "4e", 0.2454, 0.1501, 0.9704], ["O", "4e", 0.2447, 0.2379, 0.206], ["O", "4e", 0.2482, 0.5555, 0.4472], ["O", "4e", 0.2492, 0.0535, 0.1999], ["O", "4e", 0.2531, 0.651, 0.2179], ["O", "4e", 0.2548, 0.7387, 0.4546], ["O", "4e", 0.259, 0.552, 0.961], ["O", "4e", 0.2604, 0.1498, 0.461], ["O", "4e", 0.4797, 0.1485, 0.1285], ["O", "4e", 0.4919, 0.1533, 0.6204], ["O", "4e", 0.4936, 0.5497, 0.608], ["O", "4e", 0.4957, 0.2431, 0.3832], ["O", "4e", 0.4972, 0.5592, 0.1052]]}}, "notes_on_the_results": {"notes": ["Our own script stopped ABINIT's run of band energies, because its log had been silent for 30 minutes. But ABINIT logs only the first k-point of such a run, so it was probably still working. That is listed as an error, though the stop was ours."]}, "run_times": {"this_calculation": ["The learned potential PET-MAD, first guess at the structure, which DFT may not use (136 atoms): 37 s on 4 vCPUs (AMD EPYC).", "ABINIT, r²SCAN single point, 2 runs (136 atoms): 90 min (4 k-points, spin-polarised, light settings) and 99 min (24 k-points) on 16 vCPUs (Intel Xeon).", "The learned potential PET-OMat, finite-difference Hessian to precondition DFT's relaxation (136 atoms): 85 s on 4 vCPUs (AMD EPYC).", "ABINIT, r²SCAN relaxation (136 atoms, 4 k-points, 2 steps): 35 min on 16 vCPUs (Intel Xeon).", "ABINIT, r²SCAN single point with band energies, unfinished, 2 runs (136 atoms): 57 min (8 k-points) and 94 min (24 k-points) on 32 vCPUs (AMD EPYC).", "Together these used 140 vCPU-hours."]}}